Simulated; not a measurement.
{"formula": "LiSrAgGeS4", "space_group": "I-4", "property": "spin–orbit splittings at the band edges", "method": {"name": "r²SCAN with spin–orbit coupling", "program": "dft", "known_error": "In our tests on 11 semiconductors with no atom heavier than tellurium, r²SCAN's split-off energies were typically 5% under the measured ones (in Carrier and Wei, arXiv:cond-mat/0403409), while its gaps are usually too narrow, and its spin splittings have had only one test against measurement (Sakano et al., arXiv:1205.3005)."}, "notes": ["The bands, and so the gap, were made self-consistent with spin–orbit coupling, with no atom moved.", "Coordinates of k are in the reciprocal axes of the conventional cell.", "The remaining notes are on the crystal's structure and ground state.", "r²SCAN puts Cu's and Ag's filled d levels too high, so such a compound's gap is typically 0.6 to 1.1 eV too narrow, and can close."], "values": {"r²SCAN_gap_without_the_coupling_eV": 1.73, "r²SCAN_gap_with_the_coupling_eV": 1.72, "valence_top_at": "zone-boundary point k = (0, 0, 1)", "conduction_bottom_at": "zone-boundary point k = (0, 0, 1)", "valence_spin_splitting_meV": 0, "valence_spin_splitting_coefficient_α_eV_Å": "under 0.05", "conduction_spin_splitting_meV": 0, "conduction_spin_splitting_coefficient_α_eV_Å": "under 0.05"}, "structure": {"cell": {"a": 6.679, "c": 7.802}, "sites": [["Li", "2a", 0, 0, 0], ["Ag", "2b", 0, 0, 0.5], ["Sr", "2c", 0, 0.5, 0.25], ["Ge", "2d", 0, 0.5, 0.75], ["S", "8g", 0.1846, 0.2987, 0.9112]], "relaxed_in": "r²SCAN", "starting_structure": "a calculated one from the Open Quantum Materials Database"}, "ground_state": {"method": "r²SCAN", "program": "dft", "energy_above_hull_meV_per_atom": 1, "magnetic_order": "none"}, "notes_on_the_results": {"notes": ["Without the coupling, neither edge is a threefold level that lies clear of the other bands, so no split-off energy is given.", "Spins at the valence edge: the band's two branches lie within 1 meV of each other. Near the zone-boundary point k = (0, 0, 1) they have no splitting that is linear in k, or one with a coefficient under 0.05 eV Å. The fit gives about 0.031, which is too small to be resolved here.", "Spins at the conduction edge: the band's two branches lie within 1 meV of each other. Near the zone-boundary point k = (0, 0, 1) they have no splitting that is linear in k, or one with a coefficient under 0.05 eV Å. The fit gives about 0.028, which is too small to be resolved here."]}, "run_times": {"this_property": ["r²SCAN+SOC single point with band energies (8 atoms, 4×4×4 k-mesh, with a search for the band edges over many further k-points): 17 s on 16 vCPUs (AMD EPYC)."]}}